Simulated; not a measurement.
{"formula": "TlBrCl4", "space_group": "C2/c", "property": "relaxed structure and formation energy", "method": {"name": "r²SCAN+rVV10", "program": "our DFT code", "known_error": "On layered crystals in our tests, it missed measured formation enthalpies by 0.08 eV per atom and volumes by 1.9% on average. Its competing phases and elements may have used any of our builds. Put on one zero, their energies agreed within 0.13 meV per atom in nine of ten, but about one magnetic run in fifty ended in another state."}, "notes": ["A learned potential took the relaxation's first steps, and DFT finished it. No distortion of lower symmetry was looked for, except any that an order of spins or orbitals brings, so the crystal may be unstable against one.", "The values with spin–orbit coupling rest on a further run, with no atom moved. All the others leave it out. In our tests on six compounds, our DFT code and VASP differed by 0.01 eV per atom on average in the coupling's effect on the formation energy.", "The hull is built from a list of measured and predicted phases of these elements, in the same method. Most of those were relaxed by a learned potential and then loosely by DFT, which in a few left the potential's cell as it was.", "Without spin–orbit coupling, which lowers free atoms of Tl, Pb, Bi and Po, the cohesive energy is too high.", "A label such as Cl1 counts that element's sites, in the structure's order.", "The formation energy is relative to hcp Tl, solid Br₂ and Cl₂ molecules.", "Our list of phases has no other structure of this formula, so none was compared.", "The gap of a halide in r²SCAN+rVV10 is typically 25 to 35% too narrow, by our tests."], "structure": {"cell": {"a": 6.847, "b": 17.719, "c": 6.489, "beta": 95.64}, "sites": [["Tl", "4e", 0, 0.0542, 0.25], ["Br", "4e", 0, 0.6614, 0.25], ["Cl", "8f", 0.1797, 0.1621, 0.0664], ["Cl", "8f", 0.2297, 0.0451, 0.5916]], "relaxed_in": "r²SCAN+rVV10", "before_relaxation": {"source": "a calculated one from the Alexandria database", "space_group": "C2/c", "cell": {"a": 7.471, "b": 18.298, "c": 6.715, "beta": 97.34}, "sites": [["Tl", "4e", 0, 0.0532, 0.25], ["Br", "4e", 0, 0.6558, 0.25], ["Cl", "8f", 0.1888, 0.1609, 0.1081], ["Cl", "8f", 0.2051, 0.0467, 0.5971]]}}, "values": {"formation_energy_eV_per_atom": -0.626, "energy_above_hull_meV_per_atom": 43, "cohesive_energy_eV_per_atom": 2.14, "band_gap_eV": 1.89, "gap_is_direct": true, "least_direct_gap_eV": 1.89, "density_g_per_cm3": 3.61, "volume_Å3_per_atom": 32.65, "magnetic_order": "none", "formation_energy_with_spin_orbit_eV_per_atom": -0.612, "band_gap_with_spin_orbit_eV": 1.89, "least_direct_gap_with_spin_orbit_eV": 1.9, "dimensions_of_bonding": 2, "is_polar": false, "nearest_neighbours_Å": {"Br–Cl": 2.39, "Tl–Cl": 2.59}, "neighbours": {"Tl": "6 Cl (2 at 2.59, 2 at 2.62 and 2 at 2.64 Å) [TlCl₆ octahedron, angles 86 to 99°]", "Br": "2 Cl at 2.39 Å (179° apart)", "Cl1": "1 Br at 2.39 Å and 1 Tl at 2.62 Å (Br–Cl–Tl 103°)", "Cl2": "2 Tl at 2.59 and 2.64 Å (92° apart)"}, "shortest_distances_of_other_pairs_Å": {"Tl–Tl": 3.77}, "lowest_mixture_of_other_formulas": [{"formula": "TlCl3", "space_group": "C2/m", "share_of_atoms": 0.667, "formation_energy_eV_per_atom": -0.939, "structure_is_from": "the Materials Project"}, {"formula": "BrCl", "space_group": "Cmcm", "share_of_atoms": 0.333, "formation_energy_eV_per_atom": -0.132, "structure_is_from": "the Materials Project"}], "energy_above_that_mixture_meV_per_atom": 43}, "notes_on_the_results": {"notes": ["Through its 6 Cl, Tl shares edges with 2 Tl. That count leaves out Br.", "The strongest bonds, judged by their lengths, form layers, and the shortest contact between those is Cl–Cl at 3.40 Å.", "No moments survive from a start with parallel spins.", "The band gap is direct, at Γ. The valence bands are as high at a point near k = (0, 0, 0.16), to within 0.01 eV. Here k is in the reciprocal axes of the conventional cell."]}, "run_times": {"relaxation_and_ground_state": ["The learned potential PET-MAD, first guess at the structure, which DFT may not use (12 atoms): 18 s on 4 vCPUs (AMD EPYC).", "Our DFT code, r²SCAN+rVV10 single point, 2 runs (12 atoms): 5 s (20 k-points) and 23 s (24 k-points, spin-polarised) on 4 vCPUs.", "Our DFT code, r²SCAN+rVV10 relaxation, 3 runs (12 atoms): from 4 s (24 k-points, 2 steps) to 7 s (24 k-points, 10 steps) on 16 vCPUs (AMD EPYC), summing to 17 s.", "Our DFT code, r²SCAN+rVV10 single point with band energies (12 atoms, 24 k-points, bands at 81 k-points): 6 s on 16 vCPUs (AMD EPYC).", "Our DFT code, r²SCAN+rVV10 single point with band energies (12 atoms, 24 k-points, bands at 15 k-points): 7 s on 4 vCPUs (AMD EPYC).", "Our DFT code, r²SCAN+rVV10+SOC single point with band energies (12 atoms, 20 k-points, bands at 12 k-points): 16 s on 16 vCPUs (Intel Xeon).", "Together these used 14 vCPU-minutes."]}}